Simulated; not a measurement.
{"formula": "RePO5", "space_group": "C2/c", "property": "electric field gradients and quadrupole couplings", "method": {"name": "r²SCAN", "program": "dft", "known_error": "In our tests on 74 crystals, none a known magnet or with a U, 83 quadrupole couplings lay typically 10% from the measured ones, but small ones can be far off, and in four salts with nearly degenerate d orbitals Fe's Mössbauer splittings were mostly 1.6 to 3 times too large."}, "notes": ["The gradients are for atoms at rest. Vzz is the tensor's principal value of largest size. A coupling is the size of eQVzz/h, for the isotope's tabulated quadrupole moment Q (Stone, IAEA, INDC(NDS)-0833, 2021). A site's number counts its element's sites in the structure's order. The gradients are calculated with harder PAW data than usual, which can change the gradients at elements other than Re by about a tenth.", "Spin–orbit coupling is left out, which can move the gradients at and beside Re. In our tests it moved some heavy elements' by next to nothing, and Bi's in Bi₂Se₃ by over half.", "The gradients are those of the magnetic state, whose order, uneven filling of the orbitals or slight distortion can give a site a gradient or an asymmetry that the structure's symmetry forbids. Where it makes a site's atoms differ, the largest is given. An NQR line leaves out the hyperfine field of that order, which would split it.", "The remaining notes are on the crystal's structure and ground state.", "The magnetic orders were compared without spin–orbit coupling, which is strong on Re, and can change which is lowest.", "r²SCAN can choose the wrong magnetic order, or give one to a crystal that really has none."], "caution": "The crystal's structure or ground state is in some doubt; see the notes after the results.", "structure": {"cell": {"a": 12.215, "b": 12.767, "c": 5.254, "beta": 90.1}, "sites": [["Re", "8f", 0.1489, 0.0971, 0.2526], ["P", "8f", 0.1187, 0.2718, 0.7712], ["O", "4e", 0, 0.0794, 0.25], ["O", "4e", 0, 0.6767, 0.25], ["O", "8f", 0.1299, 0.2291, 0.0397], ["O", "8f", 0.1294, 0.1903, 0.5671], ["O", "8f", 0.1679, 0.0142, 0.9729], ["O", "8f", 0.1931, 0.3661, 0.7315]], "relaxed_in": "r²SCAN", "starting_structure": "a calculated one from the Materials Project"}, "values": {"sites": {"Re": {"Vzz_1e21_V_per_m2": 11.2, "asymmetry": 0.55, "Vzz_axis": "at 66° to its shortest bond (to O)", "isotope": "187Re", "quadrupole_coupling_size_MHz": 524, "highest_NQR_line_MHz": 149}, "P": {"Vzz_1e21_V_per_m2": 4.09, "asymmetry": 0.15}, "O1": {"Vzz_1e21_V_per_m2": 2.85, "asymmetry": 0.24, "isotope": "17O", "quadrupole_coupling_size_MHz": 1.77, "highest_NQR_line_MHz": 0.524}, "O2": {"Vzz_1e21_V_per_m2": 13.4, "asymmetry": 0.47, "isotope": "17O", "quadrupole_coupling_size_MHz": 8.3, "highest_NQR_line_MHz": 2.4}, "O3": {"Vzz_1e21_V_per_m2": 11.1, "asymmetry": 0.08, "isotope": "17O", "quadrupole_coupling_size_MHz": 6.86, "highest_NQR_line_MHz": 2.06}, "O4": {"Vzz_1e21_V_per_m2": 11.4, "asymmetry": 0.12, "isotope": "17O", "quadrupole_coupling_size_MHz": 7.08, "highest_NQR_line_MHz": 2.12}, "O5": {"Vzz_1e21_V_per_m2": -5.89, "asymmetry": 0.65, "isotope": "17O", "quadrupole_coupling_size_MHz": 3.64, "highest_NQR_line_MHz": 1.02}, "O6": {"Vzz_1e21_V_per_m2": 10.6, "asymmetry": 0.28, "isotope": "17O", "quadrupole_coupling_size_MHz": 6.53, "highest_NQR_line_MHz": 1.93}}}, "ground_state": {"method": "r²SCAN", "program": "dft", "energy_above_hull_meV_per_atom": 0, "magnetic_order": "antiferromagnetic"}, "notes_on_the_results": {"notes": ["By Löwdin's projections, Re's d orbitals hold 4.82 electrons, and dxy + dx²−y² − (dxz + dyz)/2 − dz² is +0.20, with z along the axis of Vzz. These counts move charge from anions to cations, so they compare only between sites with like neighbours, and to about 0.03 electron. A positive imbalance makes Vzz more positive, but uneven p orbitals, which aren't counted, often outweigh it.", "The remaining notes are on the crystal's structure and ground state.", "Without a U, the gap in r²SCAN of a compound with moments on an open d shell can be several times too narrow.", "Spin–orbit coupling takes the ground state's largest spin moment from 0.31 to 0.19 μB."]}, "run_times": {"this_property": ["r²SCAN single point with electric field gradients, 2 runs (28 atoms, spin-polarised, 800 eV cutoff): 11 min (128 k-points) and 15 min (252 k-points) on 16 vCPUs (AMD EPYC).", "r²SCAN single point (28 atoms, 216 k-points, spin-polarised): 4.9 min on 16 vCPUs (AMD EPYC).", "Together these used 8.2 vCPU-hours."]}}